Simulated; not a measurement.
{"formula": "NbNiSi2", "space_group": "P4/nmm", "property": "magnetic ground state among collinear orders", "method": {"name": "r²SCAN", "program": "dft", "known_error": "On metals of V to Ni other than oxides and halides in our tests, it told rightly whether a magnet has a net moment or is an antiferromagnet in 82 of 96, made strong magnets' net moments 14% too large on average, and gave moments to 13 of 22 that have no magnetic order. Its competing phases and elements may have used one too. Put on one zero, their energies agreed within 0.13 meV per atom in nine of ten, but about one magnetic run in fifty ended in another state."}, "notes": ["The moments are spins alone, and a site's is that within a sphere whose radius is about 0.4 of its atom's shortest bond.", "r²SCAN can give a metal moments that are too large, or that the real one lacks, and can choose the wrong order."], "caution": "Some of these results are doubtful; see the notes after them.", "values": {"magnetic_order": "antiferromagnetic", "kind_of_order_is_decided_in_this_method": false, "net_moment_μB_per_formula_unit": 0.0, "site_moments_μB": {"Nb": [0.1, -0.1], "Ni": [0.43, -0.43]}, "list_of_orders": [{"order": "the ground state's order (spins opposed in none of the Ni–Ni pairs at 2.52 Å and all at 8.67 Å)", "energy_meV_per_magnetic_atom": -2.6}, {"order": "parallel spins", "energy_meV_per_magnetic_atom": 0}, {"order": "spins opposed in 1/4 of the Ni–Ni pairs at 2.52 Å and all at 8.67 Å (0.3 μB on Ni)", "energy_meV_per_magnetic_atom": 29}, {"order": "spins opposed in half of the Ni–Ni pairs at 2.52 Å and none at 8.67 Å (0.2 μB on Ni)", "energy_meV_per_magnetic_atom": 32}]}, "structure": {"origin_choice": 2, "cell": {"a": 3.559, "c": 8.672}, "sites": [["Nb", "2c", 0.25, 0.25, 0.2706], ["Ni", "2a", 0.75, 0.25, 0], ["Si", "2b", 0.75, 0.25, 0.5], ["Si", "2c", 0.25, 0.25, 0.8326]], "relaxed_in": "r²SCAN", "starting_structure": "a calculated one from the Alexandria database"}, "ground_state": {"method": "r²SCAN", "program": "dft", "energy_above_hull_meV_per_atom": 29}, "notes_on_the_results": {"notes": ["By their coarse meshes of k-points, the list's energies can be several meV off.", "The magnetic order is undecided, since the lowest states are too close to rank with confidence. One of them has a net moment of 0.6 μB per formula unit, and the values are for another. Spins are parallel out to 7.96 Å, and opposed in all of the Ni–Ni pairs at 8.67 Å and in all at 9.03 Å. The spins form alternating (001) layers, 8.7 Å apart.", "This is the lowest state found from 11 collinear starts. The list's distances and energies, per Ni, are from rougher runs with fewer k-points, on the structure relaxed from parallel spins. With the full k-points, and relaxed only where that promised a gain, this state lies 1.8 meV per Ni below parallel spins. Relaxing this order promised next to no gain, so its structure is the one to which the parallel start relaxed. The list leaves out further states, from +34 up."]}}